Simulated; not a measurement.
{"formula": "MoRuRhIr", "space_group": "Pmmm", "property": "orbital make-up of the electronic states", "method": {"name": "r²SCAN, with Löwdin's projections of the states", "program": "our DFT code", "known_error": "In our tests on 61 crystals, our DFT code and VASP agreed within 0.05 eV on a centre and 1 point on a share nine times in ten, but another choice of orbitals often changes a share by 10 to 60% of itself, and typically moves a centre by 0.1 eV, or by 0.3 for an early metal's d and 0.7 for a metal's p."}, "notes": ["Our DFT code projects the states on free atoms' orbitals, made orthogonal by Löwdin's method, and our own script averages over energy, so counts and shares are approximate.", "A shell's centre is the mean energy of the middle 80% of its filled states, over all its element's atoms, and its marks are the means around their 10% and 90% points. Its count includes its share of the bonds, so a formally empty shell has one too.", "Energies are from the Fermi level, and states are counted down to −12 eV, or −17 for Mo 4d. A shell may have gaps between its marks, so its centre is a mean and needn't be a level. Weight in a distant band can pull a mark far out, and the centre too.", "Densities of states are of both spins, and are converged to about 5%, except beside narrow peaks and in dips. Those at the Fermi level are averaged over about 0.1 eV, so beside a steep edge they take in its tail.", "The rest of the states lies in shells that aren't named, such as most elements' outer s, or in no orbital, as between the atoms. Most metals' empty p shells aren't projected on, so their neighbours' counts and shares take in part of that weight.", "These states are calculated without spin–orbit coupling, which would split Ir 5d."], "structure": {"cell": {"a": 3.808, "b": 3.828, "c": 3.879}, "sites": [["Mo", "1a", 0, 0, 0], ["Ru", "1f", 0.5, 0.5, 0], ["Rh", "1g", 0, 0.5, 0.5], ["Ir", "1d", 0.5, 0, 0.5]], "relaxed_in": "r²SCAN", "starting_structure": "a calculated one from the Alexandria database"}, "values": {"filled_shells": {"Mo 4d": {"electrons_per_atom": 5.0, "centre_eV": -3.53, "lower_mark_eV": -6.1, "upper_mark_eV": -1.0}, "Ru 4d": {"electrons_per_atom": 7.2, "centre_eV": -3.07, "lower_mark_eV": -5.8, "upper_mark_eV": -0.8}, "Rh 4d": {"electrons_per_atom": 8.1, "centre_eV": -3.46, "lower_mark_eV": -5.8, "upper_mark_eV": -1.1}, "Ir 5d": {"electrons_per_atom": 7.8, "centre_eV": -3.73, "lower_mark_eV": -5.9, "upper_mark_eV": -1.2}}, "states_at_the_fermi_level_per_eV_per_atom": 0.56, "mean_states_per_eV_per_atom_in_ranges_from_the_fermi_level": {"−1.5 to 0 eV": 0.88, "−0.3 to 0 eV": 0.55, "0 to 0.3 eV": 0.67, "0 to 1.5 eV": 1.07}, "shares_at_the_fermi_level_percent": {"Mo 4d": 30, "Ru 4d": 28, "Ir 5d": 19, "Rh 4d": 16, "the rest": 8}, "states_at_the_fermi_level_per_eV_per_atom_of_its_element": {"Mo 4d": 0.66, "Ru 4d": 0.61, "Rh 4d": 0.36, "Ir 5d": 0.42}}, "ground_state": {"method": "r²SCAN", "program": "our DFT code", "energy_above_hull_meV_per_atom": 73, "magnetic_order": "none"}, "notes_on_the_results": {"notes": ["Within 1.5 eV of the Fermi level the density of states, per eV and atom and averaged over about 0.1 eV, is highest (1.38) at +1.15 eV. Within 1.5 eV of the Fermi level it is lowest (0.53) at −0.05 eV."]}, "run_times": {"this_property": ["Our DFT code, r²SCAN single point with density of states (4 atoms, 9×9×9 k-mesh, 17×17×17 k-mesh for the density of states): 56 s on 4 vCPUs (Intel Xeon)."]}}